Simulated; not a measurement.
{"formula": "SrNiIrCu", "space_group": "R3m", "property": "orbital make-up of the electronic states", "method": {"name": "r²SCAN, with Löwdin's projections of the states", "program": "our DFT code", "known_error": "In our tests on 61 crystals, our DFT code and VASP agreed within 0.05 eV on a centre and 1 point on a share nine times in ten, but another choice of orbitals often changes a share by 10 to 60% of itself, and typically moves a centre by 0.1 eV, or by 0.3 for an early metal's d and 0.7 for a metal's p."}, "notes": ["Our DFT code projects the states on free atoms' orbitals, made orthogonal by Löwdin's method, and our own script averages over energy, so counts and shares are approximate.", "A shell's centre is the mean energy of the middle 80% of its filled states, over all its element's atoms, and its marks are the means around their 10% and 90% points. Its count includes its share of the bonds, so a formally empty shell has one too.", "Energies are from the Fermi level, and states are counted down to −12 eV. A shell may have gaps between its marks, so its centre is a mean and needn't be a level. Weight in a distant band can pull a mark far out, and the centre too.", "Densities of states are of both spins, and are converged to about 5%, except beside narrow peaks and in dips. Those at the Fermi level are averaged over about 0.1 eV, so beside a steep edge they take in its tail.", "The rest of the states lies in shells that aren't named, such as most elements' outer s, or in no orbital, as between the atoms. Most metals' empty p shells aren't projected on, so their neighbours' counts and shares take in part of that weight.", "The empty d shell of Sr is projected on for the shares, and not for the counts.", "The d shell of Sr is wide enough to take in part of the neighbours' states, so its weight at the Fermi level can be too high.", "These states are calculated without spin–orbit coupling, which would split Ir 5d."], "values": {"filled_shells": {"Ni 3d": {"electrons_per_atom": 8.9, "centre_eV": -1.81, "lower_mark_eV": -3.8, "upper_mark_eV": -0.4}, "Ir 5d": {"electrons_per_atom": 8.4, "centre_eV": -2.51, "lower_mark_eV": -4.8, "upper_mark_eV": -0.5}, "Cu 3d": {"electrons_per_atom": 9.7, "centre_eV": -3.16, "lower_mark_eV": -4.5, "upper_mark_eV": -1.6}}, "states_at_the_fermi_level_per_eV_per_atom": 0.43, "mean_states_per_eV_per_atom_in_ranges_from_the_fermi_level": {"−1.5 to 0 eV": 1.25, "−0.3 to 0 eV": 0.76, "0 to 0.3 eV": 0.49, "0 to 1.5 eV": 0.51}, "shares_at_the_fermi_level_percent": {"Ir 5d": 40, "Ni 3d": 30, "Cu 3d": 11, "Sr 4d": 5, "the rest": 14}, "states_at_the_fermi_level_per_eV_per_atom_of_its_element": {"Sr 4d": 0.081, "Ni 3d": 0.52, "Ir 5d": 0.7, "Cu 3d": 0.2}}, "structure": {"cell": {"a": 4.193, "c": 15.368}, "sites": [["Sr", "3a", 0, 0, 0], ["Ni", "3a", 0, 0, 0.1865], ["Ir", "3a", 0, 0, 0.5077], ["Cu", "3a", 0, 0, 0.811]], "relaxed_in": "r²SCAN", "starting_structure": "a calculated one from the Alexandria database"}, "ground_state": {"method": "r²SCAN", "program": "our DFT code", "energy_above_hull_meV_per_atom": 42, "magnetic_order": "none"}, "notes_on_the_results": {"notes": ["Within 1.5 eV of the Fermi level the density of states, per eV and atom and averaged over about 0.1 eV, is highest (2.33) at −0.35 eV. It stays above half of that from −0.47 to −0.23 eV. Within 1.5 eV of the Fermi level it is lowest (0.41) at −0.05 eV."]}, "run_times": {"this_property": ["Our DFT code, r²SCAN single point with density of states, 2 runs (4 atoms, 10×10×10 k-mesh, 19×19×19 k-mesh for the density of states): 21 to 24 s each on 16 vCPUs (AMD EPYC).", "Of these, the runs added for the analysis of the shells (methods run: r²SCAN) used 5.6 vCPU-minutes.", "Of these, the runs added for the analysis of the Fermi level (methods run: r²SCAN) used 6.4 vCPU-minutes.", "A calculation may also rest on runs that weren't added for it."]}}